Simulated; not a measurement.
{"title": "The residual resistivity of CoSi2 (fluorite) with Ga on sites of Si, 2.9 for each 100 of all its sites, which is 4% of its Si sites", "composition, at.%": {"Co": 33.3, "Si": 63.8, "Ga": 2.9}, "the perfect crystal": "CoSi2 (fluorite), Fm-3m (225)", "series": ["The residual resistivity of CoSi2 (fluorite) with Ga on sites of Si", "The residual resistivity of CoSi2 (fluorite) with defects, about 3 for each 100 of all the crystal's sites", "The residual resistivity of silicides with Ga on sites of Si, about 3 for each 100 of all the crystal's sites"], "method": "The Kubo–Greenwood formula, summed by our own script on the levels and velocities of plane-wave PAW DFT in VASP 6.6.1, in r²SCAN, PBEsol and LDA, all on structures that PBEsol relaxed at 400 eV on 2×2×2 k-points. Each method has one self-consistent run on each cell, on 8 other inequivalent k-points, at 400 eV, with a Gaussian smearing of 0.1 eV and the PBE PAW datasets Si, Co and Ga. These cells have no spin, since PBEsol, begun with parallel moments, had kept none over 0.15 μB by the end of its relaxation, though its iterations can lose weak ones. A periodic cell conducts perfectly by itself, so each one's conductivity, as a mean over directions, was summed with an added scattering rate η of 0.1 to 0.5 eV (a Lorentzian's half width), and fitted to 1/(ρ + aη) + cη. The result is the cells' mean ρ, and the extrapolation is our own. The atoms are at rest, so it leaves out phonons, as well as grain boundaries, surfaces, spin–orbit coupling and localisation beyond the cell.", "structures found by": "Three supercells of different shapes each had 69 Co and 138 Si sites. In each, 6 random Si atoms were replaced by Ga. Each cell was shaken and relaxed on the learned potential PET-MAD, and PBEsol then relaxed its atoms and its cell. The disorder is frozen in, and wasn't annealed. We didn't calculate whether the crystal would hold so much, or would hold it in this form, so a real film may instead have other defects, clusters or a second phase.", "our tests": "We compared about 680 of our results with about 3 defects for each 100 sites, in PBEsol, with the dilute limit by another method and program, which they needn't match exactly. In hosts with ample carriers, about 530 defects with no spin gave a median of 0.99 times that limit, with four fifths between 0.78 and 1.22 times, and all between 0.3 and 2.5. Another 70 weak scatterers, whose limit is under 5 µΩ·cm, gave 0.8 to 2.3 times, and 34 that were run with spin 0.2 to 1.9. In semimetals and other hosts with few carriers, 46 gave 0.1 to 3.3 times. That leaves out the cases that we call unresolved and ten whose guests lay in another place, and no larger amount was compared. The functionals share these errors, so their spread is no bound on them.", "lab check": "This method narrowly passed its lab check on crystals. r²SCAN (or PBEsol, for three with moments) was off by a factor of 1.32 on average, where our limit for passing is 1.35, against the measured residual resistivities of 21 crystals with 2 to 26% of vacancies or solutes. It gave 0.6 to 1.3 times the measured value, but 3.5 times for one nitride whose perfect crystal is unstable. It put in the right order all ten pairs that differ only in amount, and whose measured values differ by over 20%. None had interstitials or exchanged atoms, and none was of NiAl, TiN, Ru, Mo, Rh or Ir.", "doubts": ["Some of these results are doubtful; see the notes after them."], "results": {"r²SCAN": {"the same for the perfect crystal, which should give zero, µΩ·cm": 0.3, "states at the Fermi level, per eV and atom": 0.35, "the perfect crystal's states there": 0.31}}, "the methods' range, as % of their mean": 0, "the resistivity over the number of defects for each 100 of all the sites, µΩ·cm": {"r²SCAN": 1.4}, "each element's rough share of the states at the Fermi level within the atoms' spheres, in r²SCAN, %": {"Co": 77, "Si": 20, "Ga": 3}, "the first cell": {"vectors, Å": [[5.317, -8.008, 8.024], [-10.633, -7.997, -2.665], [7.964, -7.981, -10.664]], "atoms, Å": [["Si", 3.98, -11.98, -6.65], ["Si", 3.99, -11.96, -9.33], ["Si", 6.64, -9.32, -6.66], ["Si", 6.65, -9.32, -9.32], ["Si", -1.35, -14.65, -9.32], ["Si", 1.3, -17.35, -6.62], ["Si", 3.98, -14.65, -3.99], ["Si", 3.99, -14.66, -6.63], ["Si", 6.64, -11.99, -3.99], ["Si", 6.66, -11.98, -6.64], ["Si", -1.34, -17.32, -6.66], ["Si", -1.34, -17.32, -9.31], ["Si", 1.31, -14.65, -6.63], ["Si", 3.98, -17.32, -3.98], ["Si", 6.64, -14.67, -1.31], ["Si", 6.65, -14.66, -3.98], ["Si", 9.3, -12.0, -3.99], ["Si", 1.31, -17.32, -3.98], ["Si", 6.64, -17.33, -1.31], ["Si", 3.98, -6.66, -6.66], ["Si", 9.3, -14.67, -1.3], ["Si", 1.32, -19.99, -1.29], ["Si", 1.33, -20.0, -3.96], ["Si", 3.97, -17.32, -1.31], ["Si", -1.34, -11.98, -9.32], ["Si", 1.33, -9.33, -6.66], ["Si", -1.34, -14.65, -6.65], ["Si", 1.33, -11.99, -3.99], ["Si", 1.33, -11.98, -6.65], ["Si", 4.0, -9.31, -4.0], ["Si", 3.99, -9.32, -6.66], ["Si", -4.0, -14.65, -6.66], ["Si", -3.99, -14.65, -9.32], ["Si", -1.36, -11.97, -6.64], ["Si", 1.32, -14.66, -3.99], ["Si", 4.01, -11.99, -1.32], ["Si", 4.0, -11.99, -3.99], ["Si", 6.63, -9.32, -1.32], ["Si", 6.63, -9.31, -4.0], ["Si", -1.36, -14.67, -4.0], ["Si", 1.34, -17.31, -1.3], ["Si", 4.01, -14.69, 1.38], ["Si", 4.02, -14.69, -1.34], ["Si", 6.63, -11.99, 1.36], ["Si", 6.63, -12.0, -1.31], ["Si", -1.35, -17.32, -1.3], ["Si", -1.34, -17.32, -3.97], ["Si", 1.32, -14.68, -1.32], ["Si", 6.63, -14.68, 1.37], ["Si", -6.66, -11.99, -6.67], ["Si", 9.29, -12.0, 1.37], ["Si", -4.0, -9.32, -6.66], ["Si", -4.0, -11.99, -6.66], ["Si", -1.33, -9.33, -3.99], ["Si", -1.33, -9.33, -6.66], ["Si", 1.33, -6.66, -4.0], ["Si", -1.33, -12.0, -4.0], ["Si", 1.33, -9.31, -1.33], ["Si", 1.34, -9.32, -4.0], ["Si", 3.98, -6.65, -1.33], ["Si", 3.98, -6.66, -4.0], ["Si", -4.01, -11.99, -4.0], ["Si", -1.34, -14.67, -1.32], ["Si", 3.99, -9.32, 1.34], ["Si", 3.99, -9.32, -1.32], ["Si", -4.0, -14.66, -1.32], ["Si", -3.99, -14.66, -3.98], ["Si", -1.35, -12.0, -1.33], ["Si", 1.35, -14.7, 1.35], ["Si", 3.99, -11.99, 4.02], ["Si", 4.01, -12.0, 1.36], ["Si", 6.63, -9.33, 4.02], ["Si", 6.64, -9.33, 1.36], ["Si", -1.35, -14.68, 1.35], ["Si", 1.33, -3.99, -3.99], ["Si", -6.66, -9.33, -4.0], ["Si", -1.34, -17.33, 1.36], ["Si", -3.98, -6.68, -3.99], ["Si", -4.0, -9.34, -4.0], ["Si", -1.32, -6.66, -1.34], ["Si", -1.33, -6.66, -4.0], ["Si", 1.32, -4.0, -1.33], ["Si", -3.99, -12.0, -1.33], ["Si", -1.35, -9.3, 1.37], ["Si", -1.34, -9.32, -1.37], ["Si", 1.32, -6.66, 1.35], ["Si", 1.33, -6.66, -1.33], ["Si", -6.65, -12.0, -1.33], ["Si", -6.65, -12.0, -4.0], ["Si", -4.0, -9.34, -1.34], ["Si", -1.35, -12.0, 1.34], ["Si", 1.33, -9.31, 4.02], ["Si", 1.33, -9.31, 1.35], ["Si", 3.98, -6.66, 4.01], ["Si", 3.99, -6.66, 1.35], ["Si", -3.99, -12.0, 1.34], ["Si", -1.35, -14.7, 4.04], ["Si", -3.95, -3.97, -1.36], ["Si", 1.35, -12.0, 4.03], ["Si", 3.99, -9.34, 6.69], ["Si", 4.01, -9.32, 4.03], ["Si", -4.0, -14.68, 4.02], ["Si", -3.99, -14.67, 1.35], ["Si", -9.3, -9.34, -4.0], ["Si", -6.65, -6.67, -1.35], ["Si", -6.65, -9.34, -1.33], ["Si", -3.99, -6.66, -1.36], ["Si", -1.32, -4.0, 1.34], ["Si", -1.32, -4.0, -1.33], ["Si", -9.31, -9.35, -1.34], ["Si", -4.0, -9.34, 1.32], ["Si", 6.63, -14.65, -6.64], ["Si", -1.32, -6.66, 1.34], ["Si", 9.29, -11.99, -6.65], ["Si", 1.33, -4.01, 1.34], ["Si", 1.31, -17.34, -9.32], ["Si", 3.95, -19.99, -6.64], ["Si", 6.63, -17.31, -3.96], ["Si", -1.33, -9.32, 4.02], ["Si", 9.3, -14.66, -3.98], ["Si", 1.34, -6.67, 4.02], ["Si", 1.32, -19.99, -6.65], ["Si", -6.64, -12.0, 1.34], ["Si", 3.99, -17.34, -6.61], ["Si", 6.61, -19.96, -3.99], ["Si", 3.99, -9.32, -9.32], ["Si", 9.32, -17.3, -3.96], ["Si", 11.96, -14.66, -1.3], ["Si", 11.98, -14.67, -3.99], ["Si", 3.96, -19.99, -3.96], ["Si", -1.36, -14.67, -11.98], ["Si", 1.31, -11.96, -9.33], ["Co", -0.04, -16.02, -10.69], ["Co", 2.65, -13.23, -10.75], ["Co", 5.33, -10.64, -10.66], ["Co", -0.01, -18.66, -7.98], ["Co", 2.64, -16.06, -7.91], ["Co", 5.34, -13.28, -7.95], ["Co", 7.97, -10.66, -7.99], ["Co", 2.64, -18.66, -5.3], ["Co", 5.31, -15.99, -5.3], ["Co", 7.97, -13.33, -5.31], ["Co", 5.29, -18.65, -2.64], ["Co", 7.97, -15.99, -2.63], ["Co", 10.66, -13.36, -2.68], ["Co", -2.67, -13.32, -10.65], ["Co", -2.66, -15.98, -7.99], ["Co", -0.04, -13.28, -7.95], ["Co", 2.65, -10.65, -7.99], ["Co", 5.32, -7.99, -7.99], ["Co", -0.02, -16.0, -5.32], ["Co", 2.65, -13.32, -5.32], ["Co", 5.31, -10.65, -5.33], ["Co", 0.02, -18.62, -2.6], ["Co", 2.66, -15.99, -2.66], ["Co", 5.32, -13.33, -2.66], ["Co", 7.93, -10.62, -2.69], ["Co", 5.32, -16.01, 0.03], ["Co", 7.93, -13.36, 0.06], ["Co", -5.32, -13.32, -7.99], ["Co", -2.67, -10.64, -7.99], ["Co", -2.68, -13.32, -5.32], ["Co", 0.0, -10.66, -5.32], ["Co", 2.66, -7.99, -5.33], ["Co", -2.68, -15.99, -2.64], ["Co", -0.04, -13.37, -2.68], ["Co", 2.7, -10.62, -2.69], ["Co", 5.31, -7.98, -2.66], ["Co", -0.01, -16.0, 0.02], ["Co", 2.74, -13.41, 0.02], ["Co", 5.31, -10.65, 0.02], ["Co", 5.32, -13.34, 2.7], ["Co", 7.96, -10.67, 2.69], ["Co", -5.33, -10.66, -5.34], ["Co", -2.65, -8.01, -5.32], ["Co", -5.32, -13.33, -2.66], ["Co", -2.67, -10.67, -2.67], ["Co", 0.0, -7.99, -2.68], ["Co", 2.66, -5.33, -2.66], ["Co", -2.67, -13.34, 0.01], ["Co", -0.08, -10.58, 0.01], ["Co", 2.66, -7.99, 0.01], ["Co", -2.67, -16.01, 2.69], ["Co", 0.0, -13.42, 2.69], ["Co", 2.7, -10.62, 2.71], ["Co", 5.31, -7.99, 2.68], ["Co", 5.32, -10.67, 5.36], ["Co", -7.98, -10.67, -2.67], ["Co", -5.32, -8.01, -2.66], ["Co", -2.65, -5.33, -2.67], ["Co", -5.32, -10.67, 0.0], ["Co", -2.64, -8.02, -0.04], ["Co", 0.0, -5.33, 0.0], ["Co", -5.31, -13.33, 2.67], ["Co", -2.7, -10.63, 2.66], ["Co", 0.0, -7.99, 2.69], ["Co", 2.66, -5.33, 2.68], ["Co", -2.71, -13.37, 5.39], ["Co", 0.04, -10.62, 5.38], ["Co", 2.67, -8.0, 5.35], ["Co", 0.0, -0.01, 0.0], ["Ga", 1.32, -14.64, -9.32], ["Ga", 9.29, -11.99, -1.31], ["Ga", 1.33, -12.0, 1.35], ["Ga", 1.33, -12.0, -1.32], ["Ga", -1.33, -12.0, 4.02], ["Ga", 3.97, -14.64, -9.32]]}, "notes_on_the_results": {"doubts": ["In r²SCAN, PBEsol and LDA a higher range of η moves the value by over 20%.", "The perfect crystal should give zero, but gives 0.39 µΩ·cm in PBEsol and 0.4 µΩ·cm in LDA, as the fit can take low transitions between a crystal's own bands for scattering. This value may be too high by about as much."]}, "run_times": ["relaxations with the learned potential PET-MAD, and not DFT, 4 runs (207 atoms): 24 to 48 s each on 4 vCPUs (AMD EPYC, Intel Xeon).", "PBEsol test for moments, in VASP, 4 runs (207 atoms): 771 to 2,397 s each on 32 vCPUs (AMD EPYC, Intel Xeon).", "PBEsol relaxation, in VASP, 4 runs (207 atoms): 724 to 1,453 s each on 32 vCPUs (AMD EPYC).", "r²SCAN single point with optical matrix elements, in VASP, 6 runs (207 atoms): 1,661 to 8,986 s each on 32 vCPUs (AMD EPYC, Intel Xeon).", "PBEsol single point with optical matrix elements, in VASP, 6 runs (207 atoms): 1,045 to 2,475 s each on 32 vCPUs (AMD EPYC, Intel Xeon).", "LDA single point with optical matrix elements, in VASP, 6 runs (207 atoms): 864 to 1,975 s each on 32 vCPUs (AMD EPYC, Intel Xeon)."]}